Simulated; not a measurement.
{"formula": "Mg3FeSi2O8", "space_group": "Pmc2_1", "property": "lattice thermal conductivity", "of": {"temperature_K": 300}, "method": {"name": "the phonons' Boltzmann equation with three-phonon, four-phonon and isotope scattering but none by spins, and wave-like tunnelling between branches, on forces from r²SCAN+U", "program": "The DFT code, phono3py 4.13 and FourPhonon 1.3, with our own scripts for the force constants", "known_error": "In our test of r²SCAN near 300 K on 44 crystals that are bonded in three dimensions, it lay typically 13% above single crystals' measured values and 50% above polycrystals', and one in ten was off by a factor of 2. None of those was a metal or a magnet, or held hydrogen."}, "notes": ["The crystal is taken as perfectly ordered, and any mixing of its elements on one kind of site, as in a solid solution, would usually lower the conductivity, and greatly if their masses differ widely.", "The conductivity is a mean over directions, for the perfect lattice as it is at 0 K, whether or not that survives to this temperature.", "The force constants were fitted to the forces in 36 randomly displaced supercells, with Born charges found by perturbation theory with PBEsol+U, on the crystal as relaxed in that, with a U of 3.5 eV on Fe.", "The forces are those of the antiferromagnetic state that was calculated, at 0 K. Heat that the spins carry is left out, and so is their scattering of phonons. That scattering would lower the lattice's part, above all where the spins are disordered. In our test at 300 K, MnF₂, MnO and MnTe, and NiO and Fe₂O₃ with a U, came out at 0.7 to 1.4 times their measured conductivities, but Cr₂O₃ at 3.4 times.", "The strongest bonds set the cubic forces' share, which says little of a loosely held atom.", "The carriers' medians are weighted by the heat that each mode carries, and that of the free path needn't be the product of the other two. These medians follow whichever modes still carry the heat, so more scattering can raise them.", "Branches are counted from the lowest at each wavevector.", "The phonons' mesh has 189 wavevectors, and a listed mode's share of the heat is that of all its equivalent wavevectors together. The modes nearest Γ also stand for the longer waves that the mesh misses, so their shares, and those of the lowest frequencies, depend on the mesh.", "Tunnelling between branches is in the conductivity, and is left out of the shares of the heat and of the medians.", "An element's sites are numbered in the order in which the structure lists them.", "The heat capacity and the diffusivity too are the vibrations' alone.", "Wavevectors q are in the reciprocal axes of the conventional cell.", "The remaining notes are on the crystal's structure and ground state.", "In our tests on oxides, the gap in r²SCAN with a U missed measured ones by 0.5 eV on average, and was about as often too wide as too narrow.", "r²SCAN+U can choose the wrong magnetic order, or give one to a crystal that really has none."], "structure": {"cell": {"a": 6.029, "b": 4.757, "c": 10.269}, "sites": [["Mg", "2a", 0, 0.2418, 0], ["Mg", "4c", 0.2502, 0.2518, 0.2773], ["Fe", "2b", 0.5, 0.2691, 0.5557], ["Si", "2a", 0, 0.3212, 0.6846], ["Si", "2b", 0.5, 0.1717, 0.8714], ["O", "2a", 0, 0.018, 0.1858], ["O", "2a", 0, 0.4712, 0.8301], ["O", "2b", 0.5, 0.0195, 0.7263], ["O", "2b", 0.5, 0.4892, 0.3633], ["O", "4c", 0.2129, 0.4726, 0.6142], ["O", "4c", 0.2803, 0.0289, 0.9387]], "relaxed_in": "r²SCAN+U (U = 2.5 eV on Fe)", "starting_structure": "a calculated one from the Materials Project"}, "values": {"conductivity_W_per_m_K": 7.7, "conductivity_by_axis_W_per_m_K": {"a": 8.9, "b": 9.2, "c": 4.9}, "isotopically_pure_conductivity_W_per_m_K": 7.7, "conductivity_in_100_nm_grains_W_per_m_K": 5.3, "conductivity_by_axis_within_one_100_nm_grain_W_per_m_K": {"a": 6.4, "b": 6.3, "c": 3.3}, "frequency_below_which_heat_is_carried_in_100_nm_grains_cm-1": {"50%": 111, "90%": 235}, "percent_of_heat_by_the_lowest_three_branches_in_100_nm_grains": 58, "lattice_thermal_diffusivity_mm2_per_s": 2.8, "isochoric_heat_capacity_MJ_per_m3_K": 2.69, "heat_carriers": {"median_free_path_nm": 30, "median_speed_km_per_s": 4.3, "median_lifetime_ps": 6.6, "percent_of_heat_capacity_that_carries_half_the_heat": 0.86}, "frequency_below_which_heat_is_carried_cm-1": {"50%": 90, "90%": 197}, "percent_of_heat_by_frequency_cm-1": {"0 to 100": 58, "100 to 150": 23, "150 to 200": 9, "200 to 250": 3, "250 to 300": 1, "over 300": 5}, "percent_of_heat_by_branch": {"1": 20, "2": 30, "3": 18, "4": 9, "5": 6, "6": 2, "7 to 84": 16}, "modes_that_carry_the_most_heat": [{"branch": 3, "at": "q = (0, 1/9, 0)", "equivalent_wavevectors": 2, "frequency_cm-1": 72, "speed_km_per_s": 9.0, "lifetime_ps": 24, "percent_of_heat": 6.0}, {"branch": 2, "at": "q = (1/7, 1/9, 0)", "equivalent_wavevectors": 4, "frequency_cm-1": 58, "speed_km_per_s": 5.1, "lifetime_ps": 35, "percent_of_heat": 5.2}, {"branch": 2, "at": "q = (0, 1/9, 1/3)", "equivalent_wavevectors": 4, "frequency_cm-1": 63, "speed_km_per_s": 4.5, "lifetime_ps": 34, "percent_of_heat": 5.1}, {"branch": 3, "at": "q = (1/7, 0, 0)", "equivalent_wavevectors": 2, "frequency_cm-1": 66, "speed_km_per_s": 8.2, "lifetime_ps": 19, "percent_of_heat": 4.1}, {"branch": 2, "at": "q = (1/7, 1/9, 1/3)", "equivalent_wavevectors": 8, "frequency_cm-1": 74, "speed_km_per_s": 4.5, "lifetime_ps": 10, "percent_of_heat": 2.6}, {"branch": 4, "at": "q = (0, 0, 1/3)", "equivalent_wavevectors": 2, "frequency_cm-1": 79, "speed_km_per_s": 6.8, "lifetime_ps": 12, "percent_of_heat": 2.6}, {"branch": 1, "at": "q = (1/7, 1/9, 1/3)", "equivalent_wavevectors": 8, "frequency_cm-1": 67, "speed_km_per_s": 4.2, "lifetime_ps": 11, "percent_of_heat": 2.5}, {"branch": 3, "at": "q = (1/7, 1/9, 0)", "equivalent_wavevectors": 4, "frequency_cm-1": 93, "speed_km_per_s": 8.0, "lifetime_ps": 6.6, "percent_of_heat": 2.4}], "heat_capacity_weighted_anharmonic_linewidth_percent_of_frequency": 1.4, "cubic_forces_at_classical_thermal_displacements_percent_of_harmonic": 14, "four_phonon_percent_of_heat_carrying_phonons_scattering": 5, "tunnelling_percent_of_conductivity": 6}, "ground_state": {"method": "r²SCAN+U", "program": "dft", "energy_above_hull_meV_per_atom": 1, "magnetic_order": "antiferromagnetic"}, "notes_on_the_results": {"notes": ["The conductivity would be 5% higher without four-phonon scattering, and unchanged in the relaxation-time approximation.", "Our own correction for the longest sound waves, which phono3py's mesh samples poorly, gives 15% of the conductivity.", "The grains' walls are taken to scatter every phonon. The conductivity in grains includes 0.50 W/(m K) of tunnelling, which was calculated again with the walls' scattering added to the modes' widths. The values by axis within one grain include tunnelling.", "Tunnelling isn't calculated again for the mean values without four-phonon scattering and with one isotope of each element, but is held at 0.49 W/(m K).", "By the fitted force constants, the lowest optical mode at Γ is 85 cm⁻¹, moving the atoms mostly along a, with 42% of its kinetic energy on O (12% on O6 and 11% on O5), 27% on Mg (23% on Mg2), 20% on Si (10% on Si2) and 10% on Fe; and the lowest mode of the waves that double the cell, at q = (0, 0, 1/2), is 59 cm⁻¹, moving the atoms mostly along a, with 41% of its kinetic energy on O (11% on O6 and 11% on O5), 24% on Mg (17% on Mg2), 19% on Si and 16% on Fe. A mode can be low because its atoms are heavy, so these shares needn't show which atom is held most loosely.", "A separate calculation of its harmonic spectrum, by frozen waves, found no imaginary mode at its own wavevectors."]}, "run_times": {"this_property": ["Drawing of randomly displaced supercells: 5 s on 4 vCPUs (AMD EPYC).", "r²SCAN+U single point, 40 runs (spin-polarised): from 37 s (168 atoms, 1 k-point) to 6.7 min (280 atoms, 2 k-points) on 16 vCPUs (AMD EPYC), summing to 97 min.", "PBEsol+U single point, 3 runs (56 atoms, spin-polarised): from 26 s (16 k-points) to 97 s (60 k-points) on 4 vCPUs (Intel Xeon 6975P-C), summing to 2.8 min.", "PBEsol+U search for the lowest filling of the orbitals (56 atoms, 8 k-points, spin-polarised, light settings): 68 s on 16 vCPUs (AMD EPYC).", "PBEsol+U relaxation (56 atoms, 16 k-points, spin-polarised, 5 steps): 19 s on 16 vCPUs (AMD EPYC).", "PBEsol+U single point with band energies (56 atoms, 60 k-points, bands at 42 k-points, spin-polarised): 97 s on 16 vCPUs (AMD EPYC).", "PBEsol+U single point with band energies (56 atoms, 60 k-points, bands at 4 k-points, spin-polarised): 3.3 min on 4 vCPUs (Intel Xeon Platinum 8488C).", "PBEsol+U DFPT permittivity and Born charges with their ground state (56 atoms, 32 k-points, 32-point k-mesh for the field's response in a reduced basis, spin-polarised): 9.8 min on 32 vCPUs (AMD EPYC).", "phono3py and FourPhonon, phonon Boltzmann transport with three-phonon scattering and randomly sampled four-phonon processes, after a fit of force constants to given forces (28 atoms, 189 three-phonon q-points): 9.2 min on 16 vCPUs (AMD EPYC).", "Together these used 35 vCPU-hours."]}}